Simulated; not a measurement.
{"material": "Fm-3m GdSb(100) on I4/mcm CuAl₂(101)", "family": "joints between two conductors", "design": {"substrate": "CuAl2", "film": "GdSb", "fit": 1}, "method": "One abrupt interface between two stoichiometric slabs in vacuum, at 0 K, with the film strained to the substrate. Indices are on the axes of each space group's standard setting. Each crystal was relaxed beforehand in r²SCAN+rVV10 in VASP. The learned potential PET-MAD ranked its faces and endings, and with D3 chose the arrangement, and but for magnetic metals and some other magnets set the film's thinning and inner displacements and each slab's far face, which DFT holds as they are. r²SCAN+rVV10 in our DFT code (PAW, 480 eV, dipole correction) relaxed up to 6 Å on each side of the interface, and the same atoms of each slab alone, for up to three pairs of endings. The values are those of the pair with the highest work of separation less the cost of its two cuts, which is the potential's less what the bare slabs gain in DFT.", "check_against_measurements": {"summary": "The works were compared with published values for 30 pairs. The 6 pairs of solid elements, whose values rest on estimated surface energies, were 0.27 J/m² off (root mean square), but the 24 of a metal on a carbide, nitride or boride, mostly measured as liquid drops and then raised by 28% (the median by which the solid metals' calculated surface energies exceed their liquids' measured surface tensions), were 1.3 J/m² too high on average, and their differences hardly beat predicting none (1.15 against 1.26 J/m²). The work functions of 41 faces, nearly all of elements, were 0.31 eV off, and 0.11 eV too low on average. Works between other compounds, and the distance, are unchecked. About a fifth of the library was added after this comparison: most of its magnets, ordered alloys and semimetals, every crystal of over 24 atoms, and those with Pr, Nd or a noble gas.", "properties": {"work of separation": {"bar": "missed, with an error in a change of 1.18 J/m², against a bar of 0.45 and 1.44 for predicting no change", "least_change_taken_as_resolved": "1.45 J/m²"}, "contact potential": {"bar": "missed, with an error in a change of 0.41 eV, against a bar of 0.30 and 0.82 for predicting no change", "least_change_taken_as_resolved": "0.45 eV"}}}, "known_limit": "Where our DFT code holds a lanthanide's 4f shell in the core, it uses pslibrary's PAW files with an added f projector. That projector was set by agreement with VASP, so a repeat in VASP isn't wholly independent.", "warnings": ["The 4f electrons of Gd are held in the core, as for a trivalent atom, by pslibrary's PAW files with an added f projector that was set by agreement with VASP.", "Nothing tests how far the two crystals would react in time, or whether this interface could be grown. Other faces, endings or oxygen contents can give very different values."], "caution": "Some of these results are doubtful; see the notes after them.", "substrate": {"formula": "CuAl2", "space_group": "I4/mcm", "lattice_lengths_A": [5.99, 5.99, 4.791], "face": "(101)", "cells_in_the_ending": 1, "outer_planes_before_relaxing": "Al, Cu at 0.3 Å, Al at 0.7 Å, Al at 1.9 Å", "on_the_relaxed_bare_face": "each element's outermost atom lies at a depth of 0.0 Å for Al and 0.3 Å for Cu", "bare_work_function_eV": 4.68}, "film": {"formula": "GdSb", "space_group": "Fm-3m", "lattice_lengths_A": [6.228, 6.228, 6.228], "face": "(100)", "cells_in_the_ending": 1, "outer_planes_before_relaxing": "GdSb, GdSb at 3.1 Å", "on_the_relaxed_bare_face": "each element's outermost atom lies at a depth of 0.0 Å for Sb and 0.2 Å for Gd", "note": "The lattice lengths are the unstrained crystal's, and the bare levels the strained film's.", "bare_work_function_eV": 4.1}, "fit": "7 cells of GdSb(100) on 6 of CuAl₂(101), with [013] along [1-1-1], in 137.8 Å² and 182 atoms; the film is strained by +3.8% and −2.2% in the plane and +0.1% along its normal", "values": {"work_of_separation_J_per_m2": 1.27, "shortest_distance_across_A": 2.61, "contact_potential_eV": -0.58}, "standard_errors": {}, "definitions": {"work_of_separation_J_per_m2": "The energy to part the interface into two relaxed slabs, with the film still strained.", "shortest_distance_across_A": "The shortest distance between an atom of the substrate and one of the film.", "contact_potential_eV": "The film's work function less the substrate's, on the bare faces that join."}, "search": ["the learned potential PET-MAD, with D3's dispersion, relaxed 32 placings, and has a work of separation of 1.34 J/m² for this one", "CuAl₂ ends, before relaxing and in one cell of its face, in Al, Cu at 0.3 Å, Al at 0.7 Å, Al at 1.9 Å", "GdSb ends, before relaxing and in one cell of its face, in GdSb, GdSb at 3.1 Å", "the potential has no spin, and was given Y in place of Gd"], "other_endings": [], "bonding": "shortest distance across 2.61 Å (Sb–Cu, the film's atom first); contacts within 1.17 times their covalent radii and 0.7 Å of both atoms' shortest: Sb–Cu 3.6 per nm² at 2.61–3.01 Å, Sb–Al 5.1 per nm² at 2.64–3.03 Å, Gd–Cu 5.1 per nm² at 2.76–3.27 Å, Gd–Al 9.4 per nm² at 2.94–3.64 Å", "structure": {"cell_A": [[-9.732, 0.0, 0.0], [1.328, -14.163, 0.0], [0.0, 0.0, 38.4]], "symbols": "Al Cu Al Al Cu Al Al Cu Al Al Cu Al Al Cu Al Al Cu Al Al Cu Al Al Cu Al Al Cu Al Al Cu Al Al Cu Al Al Cu Al Al Cu Al Al Cu Al Al Cu Al Al Cu Al Al Cu Al Al Cu Al Al Cu Al Al Cu Al Al Cu Al Al Cu Al Al Cu Al Al Cu Al Al Cu Al Al Cu Al Al Cu Al Al Cu Al Al Cu Al Al Cu Al Al Cu Al Al Cu Al Al Cu Al Al Cu Al Al Cu Al Al Cu Al Al Cu Al Al Cu Al Al Cu Al Al Cu Al Al Cu Al Al Cu Al Gd Sb Gd Sb Gd Sb Gd Sb Gd Sb Gd Sb Gd Sb Gd Sb Gd Sb Gd Sb Gd Sb Gd Sb Gd Sb Gd Sb Gd Sb Gd Sb Gd Sb Gd Sb Gd Sb Gd Sb Gd Sb Gd Sb Gd Sb Gd Sb Gd Sb Gd Sb Gd Sb Gd Sb", "substrate_atoms": 126, "positions_from_the_learned_potential_A": [[-5.09, -5.69, 7.54], [-5.45, -8.08, 7.73], [-3.0, -7.47, 8.11], [-3.07, -4.98, 9.3], [-6.71, -9.08, 9.65], [-5.52, -6.88, 10.01], [-3.15, -7.49, 11.16], [-1.89, -5.28, 11.53], [-5.5, -9.33, 11.85], [-5.53, -6.91, 13.04], [-3.1, -6.22, 13.38], [-3.02, -8.75, 13.72], [-5.52, -9.35, 14.85], [-4.27, -7.15, 15.2], [-1.85, -6.45, 15.62], [-3.03, -8.8, 16.78], [-5.48, -8.08, 17.0], [-4.39, -5.89, 17.36], [-1.94, -6.59, 18.48], [-6.68, -9.02, 18.8], [-4.37, -8.25, 19.22], [-3.91, -0.97, 7.54], [-4.27, -3.36, 7.73], [-1.82, -2.74, 8.11], [-1.89, -0.26, 9.3], [-5.53, -4.36, 9.65], [-4.34, -2.16, 10.01], [-1.97, -2.77, 11.16], [-0.71, -0.56, 11.53], [-4.32, -4.61, 11.85], [-4.35, -2.19, 13.04], [-1.92, -1.5, 13.38], [-1.84, -4.03, 13.72], [-4.35, -4.61, 14.9], [-3.1, -2.45, 15.26], [-0.67, -1.77, 15.55], [-1.83, -4.02, 16.82], [-4.31, -3.41, 17.18], [-3.18, -1.2, 17.45], [-0.68, -1.7, 18.39], [-5.63, -4.33, 19.19], [-3.1, -4.34, 19.2], [-1.4, -10.41, 7.54], [-1.76, -12.8, 7.73], [0.69, -12.19, 8.11], [0.61, -9.7, 9.3], [-3.02, -13.8, 9.65], [-1.84, -11.6, 10.01], [0.54, -12.21, 11.16], [-7.94, -10.01, 11.53], [-1.81, -14.05, 11.85], [-1.84, -11.63, 13.04], [0.59, -10.94, 13.38], [0.67, -13.47, 13.72], [-1.85, -14.08, 14.92], [-0.63, -11.87, 15.29], [-7.91, -11.17, 15.55], [0.66, -13.48, 16.66], [-1.86, -12.84, 17.17], [-0.67, -10.66, 17.66], [-7.89, -11.14, 18.64], [-3.12, -13.85, 19.13], [-0.56, -13.57, 19.1], [-0.22, -5.69, 7.54], [-0.59, -8.08, 7.73], [-7.86, -7.47, 8.11], [-7.94, -4.98, 9.3], [-1.84, -9.08, 9.65], [-0.66, -6.88, 10.01], [-8.01, -7.49, 11.16], [-6.76, -5.28, 11.53], [-0.63, -9.33, 11.85], [-0.66, -6.91, 13.04], [-7.96, -6.22, 13.38], [-7.88, -8.75, 13.72], [-0.67, -9.37, 14.96], [0.55, -7.14, 15.24], [-6.73, -6.43, 15.55], [-7.89, -8.73, 16.63], [-0.63, -8.12, 17.14], [-9.11, -5.9, 17.52], [-6.77, -6.55, 18.64], [-1.97, -9.04, 19.15], [0.67, -8.69, 19.12], [-8.77, -0.97, 7.54], [-9.14, -3.36, 7.73], [-6.68, -2.74, 8.11], [-6.76, -0.26, 9.3], [-0.66, -4.36, 9.65], [-9.21, -2.16, 10.01], [-6.83, -2.77, 11.16], [-5.58, -0.56, 11.53], [-9.19, -4.61, 11.85], [-9.22, -2.19, 13.04], [-6.78, -1.5, 13.38], [-6.7, -4.03, 13.72], [-9.23, -4.64, 14.9], [-7.96, -2.44, 15.22], [-5.54, -1.86, 15.58], [-6.72, -4.08, 16.82], [-9.17, -3.38, 17.06], [-7.87, -1.09, 17.37], [-5.62, -1.8, 18.66], [-0.53, -4.27, 19.1], [-7.93, -3.18, 19.16], [-6.27, -10.41, 7.54], [-6.63, -12.8, 7.73], [-4.18, -12.19, 8.11], [-4.25, -9.7, 9.3], [-7.89, -13.8, 9.65], [-6.7, -11.6, 10.01], [-4.33, -12.21, 11.16], [-3.07, -10.01, 11.53], [-6.68, -14.05, 11.85], [-6.71, -11.63, 13.04], [-4.28, -10.94, 13.38], [-4.2, -13.47, 13.72], [-6.72, -14.07, 14.86], [-5.47, -11.87, 15.22], [-3.04, -11.2, 15.59], [-4.2, -13.57, 16.61], [-6.72, -12.76, 17.06], [-5.37, -10.6, 17.41], [-3.17, -11.31, 18.75], [-7.87, -13.71, 19.01], [-5.4, -13.03, 19.0], [-1.36, -3.92, 30.62], [-4.23, -2.91, 30.86], [-4.23, -2.91, 27.72], [-1.36, -3.92, 27.64], [-1.36, -3.91, 24.59], [-4.24, -2.9, 24.66], [-4.32, -2.84, 21.67], [-1.44, -3.87, 21.5], [0.41, -7.97, 30.62], [-2.46, -6.96, 30.86], [-2.46, -6.96, 27.72], [0.41, -7.97, 27.64], [0.4, -8.01, 24.64], [-2.47, -6.94, 24.63], [-2.47, -6.91, 21.59], [0.38, -7.88, 21.63], [-7.55, -12.02, 30.62], [-0.69, -11.0, 30.86], [-0.69, -11.0, 27.72], [-7.55, -12.02, 27.64], [-7.56, -12.02, 24.53], [-0.68, -11.01, 24.52], [-0.58, -10.95, 21.36], [-7.44, -12.15, 21.34], [-7.11, -1.9, 30.62], [-0.25, -0.89, 30.86], [-0.25, -0.89, 27.72], [-7.11, -1.9, 27.64], [-7.14, -1.95, 24.59], [-0.26, -0.88, 24.63], [-0.25, -0.95, 21.58], [-7.13, -1.86, 21.53], [-5.34, -5.95, 30.62], [-8.22, -4.93, 30.86], [-8.21, -4.93, 27.72], [-5.34, -5.95, 27.64], [-5.35, -5.93, 24.54], [-8.23, -4.95, 24.62], [-8.22, -4.96, 21.58], [-5.35, -5.94, 21.35], [-3.57, -9.99, 30.62], [-6.45, -8.98, 30.86], [-6.44, -8.98, 27.72], [-3.57, -9.99, 27.64], [-3.53, -9.95, 24.56], [-6.43, -8.99, 24.61], [-6.51, -9.03, 21.56], [-3.52, -9.99, 21.4], [-1.8, -14.04, 30.62], [-4.68, -13.03, 30.86], [-4.67, -13.03, 27.72], [-1.8, -14.04, 27.64], [-1.77, -14.0, 24.61], [-4.67, -13.01, 24.72], [-4.54, -12.99, 21.79], [-1.76, -14.02, 21.5]], "relaxed_positions_A": [[-5.09, -5.69, 7.54], [-5.45, -8.08, 7.73], [-3.0, -7.47, 8.11], [-3.07, -4.98, 9.3], [-6.71, -9.08, 9.65], [-5.52, -6.88, 10.01], [-3.15, -7.49, 11.16], [-1.89, -5.28, 11.53], [-5.5, -9.33, 11.85], [-5.53, -6.91, 13.04], [-3.1, -6.22, 13.38], [-3.02, -8.75, 13.72], [-5.51, -9.33, 14.85], [-4.26, -7.13, 15.21], [-1.84, -6.42, 15.62], [-3.02, -8.78, 16.79], [-5.46, -8.05, 17.03], [-4.33, -5.87, 17.39], [-1.89, -6.56, 18.48], [-6.67, -9.02, 18.8], [-4.33, -8.35, 19.24], [-3.91, -0.97, 7.54], [-4.27, -3.36, 7.73], [-1.82, -2.74, 8.11], [-1.89, -0.26, 9.3], [-5.53, -4.36, 9.65], [-4.34, -2.16, 10.01], [-1.97, -2.77, 11.16], [-0.71, -0.56, 11.53], [-4.32, -4.61, 11.85], [-4.35, -2.19, 13.04], [-1.92, -1.5, 13.38], [-1.84, -4.03, 13.72], [-4.36, -4.6, 14.91], [-3.09, -2.44, 15.27], [-0.66, -1.76, 15.56], [-1.83, -4.01, 16.84], [-4.29, -3.38, 17.22], [-3.15, -1.17, 17.44], [-0.67, -1.71, 18.4], [-5.59, -4.33, 19.18], [-3.06, -4.33, 19.23], [-1.4, -10.41, 7.54], [-1.76, -12.8, 7.73], [0.69, -12.19, 8.11], [0.61, -9.7, 9.3], [-3.02, -13.8, 9.65], [-1.84, -11.6, 10.01], [0.54, -12.21, 11.16], [-7.94, -10.01, 11.53], [-1.81, -14.05, 11.85], [-1.84, -11.63, 13.04], [0.59, -10.94, 13.38], [0.67, -13.47, 13.72], [-1.86, -14.06, 14.92], [-0.62, -11.85, 15.29], [-7.91, -11.17, 15.56], [0.66, -13.46, 16.7], [-1.84, -12.8, 17.19], [-0.63, -10.62, 17.61], [-7.9, -11.11, 18.62], [-3.1, -13.78, 19.13], [-0.56, -13.64, 19.12], [-0.22, -5.69, 7.54], [-0.59, -8.08, 7.73], [-7.86, -7.47, 8.11], [-7.94, -4.98, 9.3], [-1.84, -9.08, 9.65], [-0.66, -6.88, 10.01], [-8.01, -7.49, 11.16], [-6.76, -5.28, 11.53], [-0.63, -9.33, 11.85], [-0.66, -6.91, 13.04], [-7.96, -6.22, 13.38], [-7.88, -8.75, 13.72], [-0.69, -9.34, 14.92], [0.57, -7.12, 15.23], [-6.72, -6.42, 15.58], [-7.88, -8.74, 16.65], [-0.6, -8.1, 17.11], [-9.06, -5.88, 17.53], [-6.74, -6.53, 18.65], [-1.92, -9.01, 19.12], [0.69, -8.6, 19.13], [-8.77, -0.97, 7.54], [-9.14, -3.36, 7.73], [-6.68, -2.74, 8.11], [-6.76, -0.26, 9.3], [-0.66, -4.36, 9.65], [-9.21, -2.16, 10.01], [-6.83, -2.77, 11.16], [-5.58, -0.56, 11.53], [-9.19, -4.61, 11.85], [-9.22, -2.19, 13.04], [-6.78, -1.5, 13.38], [-6.7, -4.03, 13.72], [-9.24, -4.62, 14.89], [-7.96, -2.43, 15.23], [-5.54, -1.83, 15.59], [-6.7, -4.06, 16.83], [-9.16, -3.37, 17.07], [-7.87, -1.07, 17.38], [-5.61, -1.74, 18.62], [-0.51, -4.26, 19.11], [-7.88, -3.12, 19.15], [-6.27, -10.41, 7.54], [-6.63, -12.8, 7.73], [-4.18, -12.19, 8.11], [-4.25, -9.7, 9.3], [-7.89, -13.8, 9.65], [-6.7, -11.6, 10.01], [-4.33, -12.21, 11.16], [-3.07, -10.01, 11.53], [-6.68, -14.05, 11.85], [-6.71, -11.63, 13.04], [-4.28, -10.94, 13.38], [-4.2, -13.47, 13.72], [-6.72, -14.06, 14.86], [-5.47, -11.86, 15.22], [-3.03, -11.16, 15.59], [-4.18, -13.54, 16.64], [-6.72, -12.76, 17.06], [-5.36, -10.58, 17.4], [-3.14, -11.21, 18.71], [-7.87, -13.66, 19.03], [-5.39, -12.91, 19.0], [-1.35, -3.95, 30.69], [-4.23, -2.93, 30.93], [-4.22, -2.93, 27.79], [-1.35, -3.95, 27.71], [-1.35, -3.94, 24.65], [-4.23, -2.93, 24.7], [-4.28, -2.84, 21.69], [-1.4, -3.89, 21.54], [0.42, -7.99, 30.69], [-2.46, -6.98, 30.93], [-2.45, -6.98, 27.79], [0.42, -7.99, 27.71], [0.42, -8.04, 24.69], [-2.46, -6.97, 24.66], [-2.43, -6.92, 21.59], [0.41, -7.95, 21.68], [-7.55, -12.04, 30.69], [-0.69, -11.03, 30.93], [-0.68, -11.03, 27.79], [-7.54, -12.04, 27.71], [-7.55, -12.04, 24.6], [-0.67, -11.03, 24.56], [-0.6, -10.99, 21.32], [-7.45, -12.14, 21.38], [-7.11, -1.92, 30.69], [-0.25, -0.91, 30.93], [-0.24, -0.91, 27.79], [-7.1, -1.92, 27.71], [-7.13, -1.98, 24.65], [-0.25, -0.9, 24.67], [-0.24, -0.95, 21.6], [-7.13, -1.9, 21.56], [-5.34, -5.97, 30.69], [-8.21, -4.96, 30.93], [-8.21, -4.96, 27.79], [-5.33, -5.97, 27.71], [-5.34, -5.97, 24.6], [-8.22, -4.98, 24.64], [-8.21, -5.01, 21.53], [-5.32, -5.96, 21.36], [-3.57, -10.02, 30.69], [-6.44, -9.0, 30.93], [-6.44, -9.0, 27.79], [-3.56, -10.02, 27.71], [-3.53, -9.97, 24.62], [-6.42, -9.02, 24.66], [-6.49, -9.06, 21.56], [-3.52, -10.01, 21.47], [-1.8, -14.06, 30.69], [-4.67, -13.05, 30.93], [-4.67, -13.05, 27.79], [-1.79, -14.06, 27.71], [-1.76, -14.03, 24.66], [-4.66, -13.05, 24.76], [-4.6, -13.06, 21.82], [-1.78, -14.03, 21.52]], "largest_force_eV_per_A": 0.052}, "notes_on_the_results": {"warnings": ["GdSb has few states at its Fermi level, which its faces, strain or doping can therefore move, and it's calculated without spin–orbit coupling."]}, "run_times": ["structure search with the learned potential PET-MAD and D3 (182 atoms): 247 s on 16 vCPUs (AMD EPYC).", "r²SCAN+rVV10 relaxation of a slab in our DFT code, 2 runs (56 to 182 atoms): 190 to 4,023 s each on 16 vCPUs (Intel Xeon).", "r²SCAN+rVV10 single point of a slab in our DFT code (182 atoms): 6,050 s on 60 vCPUs (Intel Xeon).", "r²SCAN+rVV10 relaxation of a slab in our DFT code (126 atoms): 173 s on 16 vCPUs (Intel Xeon).", "r²SCAN+rVV10 single point of a slab in our DFT code (126 atoms): 356 s on 16 vCPUs (Intel Xeon).", "r²SCAN+rVV10 single point of a slab in our DFT code (56 atoms): 288 s on 16 vCPUs (AMD EPYC)."]}